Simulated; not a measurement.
{"formula": "AcUPO2", "space_group": "Cmcm", "property": "magnetic ground state among collinear orders", "method": {"name": "r²SCAN", "program": "dft", "known_error": "On compounds of Ce, Yb and the actinides in our tests, it told rightly whether a magnet has a net moment or is an antiferromagnet in 29 of 41, and gave moments to 30 of 43 that have no magnetic order."}, "notes": ["The moments are spins alone, and a site's is that within a sphere whose radius is about 0.4 of its atom's shortest bond.", "The values with spin–orbit coupling rest on a further run, with no atom moved and the spins started along c. All the others leave it out. A small change in an actinide's spin doesn't show that the coupling matters little.", "A partly filled 5f shell has several states in r²SCAN, and a calculation can end in one that is up to 0.1 eV per atom above the lowest, with another gap and another ranking of the magnetic orders.", "The moments on uranium are the spins alone, without the orbital moment, which opposes the spin and is usually as large or larger. The real moments on uranium, and their order, may be quite different, or they may vanish.", "r²SCAN puts the filled 5f levels of uranium too high and the empty ones too low, so the real gap may be much wider than r²SCAN's, as it was by 1.5 to 2 eV in our tests of three dioxides.", "The ground state's two gaps alone don't show whether spin–orbit coupling has inverted the bands."], "caution": "Some of these results are doubtful; see the notes after them.", "structure": {"cell": {"a": 4.033, "b": 12.326, "c": 7.77}, "sites": [["Ac", "4c", 0, 0.268, 0.25], ["U", "4a", 0, 0, 0], ["P", "4c", 0, 0.5396, 0.25], ["O", "8f", 0, 0.1651, 0.5579]], "relaxed_in": "r²SCAN", "starting_structure": "a calculated one from the Alexandria database"}, "values": {"magnetic_order": "antiferromagnetic", "kind_of_order_is_decided_in_this_method": true, "net_moment_μB_per_formula_unit": 0.0, "site_moments_μB": {"U": [1.35, -1.35], "O": [0.05, -0.05]}, "with_spin_orbit": {"sizes_of_spin_moments_μB": {"U": 1.21}}, "without_it_on_the_same_k_points": {"sizes_of_spin_moments_μB": {"U": 1.35}}}, "ground_state": {"method": "r²SCAN", "program": "dft", "energy_above_hull_meV_per_atom": 0}, "notes_on_the_results": {"notes": ["By their coarse meshes of k-points, the list's energies can be several meV off.", "Spins are opposed in all of the U–U pairs at 3.88 Å and in none at 4.03 Å. The spins form alternating (011) layers, 3.3 Å apart.", "This is the lowest state found from ten collinear starts. The list's distances and energies, per U, are from rougher runs with fewer k-points, on the structure relaxed from parallel spins. With the two compared states relaxed and with the full k-points, this state lies 17.8 meV per U below parallel spins. The list leaves out further states, from +26 up."]}}